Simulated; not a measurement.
{"property": "adsorption energy", "adsorbate": "CH3", "adsorbate_name": "methyl radical", "adsorbate_formula": "CH3", "surface": "bare NiAl(110)", "series": ["Adsorption of CHx on bare NiAl(110), changing the number of H", "Adsorption of the radicals CH3, NH2, OH and F on bare NiAl(110), changing the element", "Adsorption of CH3 on bare silicides and aluminides, changing the compound"], "definition": "The energy of the slab with one adsorbate, less those of the relaxed clean slab and the free adsorbate, so that a negative one means binding. It has no zero-point, thermal or spin–orbit term.", "method": "Plane-wave PAW DFT, with a dipole correction and Gaussian smearing of 0.2 eV, extrapolated to none. r²SCAN+rVV10 relaxed the slabs at a cutoff of 570 eV with a shifted 2×2 mesh, and their energies are single points with a Γ-centred 3×3 mesh. rev-vdW-DF2, vdW-DF2 and RPBE each relaxed the lowest structure and its references again, with no search of its own (so a looser form may be lower in it) and with the slab scaled to its own lattice, at 510 eV (570 for vdW-DF2). The free adsorbate is in a box, at Γ with 0.01 eV of smearing. The DFT code's cutoffs are the middle of a smooth edge, and its single points have its search for lower electronic states. The slab's runs have no spin, and that with the adsorbate was tested for a magnetic state.", "slab": "The slab was cut from the bulk crystal, with 4 atomic layers. The lowest 2 are held at the bulk's places. Its cell has 32 Ni and 32 Al, and one adsorbate on one side, which is 1.08 per nm².", "search": "The learned potential PET-MAD with D3 and another learned potential proposed poses from 208 starts and 48 further moves. DFT took a few steps in 10 trials, and went on to relax 4. The search was for the whole molecule, and didn't look for its reactions, whose products may lie much lower. Starts were put in contact, so a barrier may lie between the gas and a structure here.", "known_errors": "Against 21 measured energies of atoms, CH₃, CO and NO on late transition metals, most at a higher coverage than ours, r²SCAN+rVV10 failed our check. It missed them by 0.55 eV on average (23% of their mean), always binding too strongly, and changes between like cases by 0.14 eV (38%). The other methods' errors in the energies were 20% in rev-vdW-DF2, 8% in vdW-DF2 and 8% in RPBE. For CO and NO alone r²SCAN+rVV10's error was 51%, and it put CO on another site on 4 of 5 metals where it is measured on top. Against the RPA on its own structures, on Cu, Ru, Mo and TiN, r²SCAN+rVV10 bound molecules more strongly by 0.42 eV on average (44%, in 38 cases), and atoms and radicals by 0.45 eV (12%, in 17). rev-vdW-DF2 did so by 21% and 13%. In 70 random cases, two searches that were at least as thorough as this one differed by over 0.05 eV in five (by up to 1.2 eV, or about 50%), and in a sixth only one of them found a minimum with the molecule whole. So a lower structure is missed in a few per cent or more. In 25 cases, 1.3 to 2 times the area moved the energy by 0.02 eV on average (1%), and 0.19 at most. On ten metallic faces two more held layers moved CO's and O's energies by 0.06 eV on average (2%), and by 0.13 at most.", "adsorption_energy_eV": {"r²SCAN+rVV10": -1.66, "rev-vdW-DF2": -1.69, "vdW-DF2": -1.44, "RPBE": -1.18}, "agreement": "The 4 functionals agree on the sign. They span 0.51 eV, or 31% of r²SCAN+rVV10's value.", "in_r²SCAN+rVV10": {"geometry": {"about": "A bond here is a distance within 0.4 Å of the sum of two covalent radii, or 0.3 Å with H.", "binding": "Its C is bonded to 1 Al and 2 Ni of the surface, in a hollow with no atom of the next layer beneath it.", "bonds_to_the_surface": {"adsorbate C (which had bonds to 3 H) to surface Al": {"ang": [2.16], "bond_index_ICOBI": [0.52]}, "adsorbate C (which had bonds to 3 H) to surface Ni": {"ang": [2.24, 2.25], "bond_index_ICOBI": [0.16, 0.15]}}, "height_of_its_lowest_C_over_the_outermost_Al_and_Ni_ang": 1.66, "its_most_changed_bonds_free_and_adsorbed_ang": {"C–H": [[1.078, 1.107], [1.078, 1.103], [1.078, 1.102]]}, "angles_free_and_adsorbed_deg": {"at its bonded C": [[120.0, 120.0, 120.0], [105.0, 105.2, 106.7]]}, "largest_move_in_the_slab_but_for_H_ang": {"Ni": 0.12}, "shortest_distance_to_its_periodic_images_ang": 8.17}, "parts_of_the_energy_eV": {"straining_the_slab": 0.15, "straining_the_adsorbate": 0.51, "joining_the_two_in_those_shapes": -2.32}, "rVV10's_term_within_the_whole_eV": -0.16, "bader_charges_e": {"net_on_the_adsorbate's_atoms": -0.61, "at_its_closest_bonds_before_and_after": {"surface Al": [1.51, 1.86], "adsorbate C (which had bonds to 3 H)": [-0.1, -0.7], "surface Ni": [-1.81, -1.33]}}, "dipole_of_the_free_adsorbate_debye": 0.0, "work_function_clean_and_covered_eV": [4.87, 4.45], "d_band_centre_of_the_clean_site_from_the_fermi_level_eV": {"Ni": -1.65}, "moments_muB": {"free_adsorbate": 1.0, "clean_slab": 0.0, "slab_with_the_adsorbate": 0.0, "of_which_on_the_adsorbate_by_hirshfeld": 0.0}, "vibrations": {"about": "Harmonic and unscaled. The slab is fixed but for atoms bonded to the adsorbate (unless 6.5 or more times as heavy as their partner), so some modes are partly the slab's. The zero-point change is with all of it fixed. The adsorbed list has only modes with over 12% of their kinetic energy on the adsorbate. Modes against the surface are rough, and those under 100 cm⁻¹ aren't listed.", "free_per_cm": [3295, 3294, 3111, 1401, 1401, 552], "adsorbed_per_cm": [2973, 2937, 2874, 1391, 1367, 1211, 573, 532, 428, 422, 285, 236, 202, 182], "change_of_zero_point_energy_on_adsorption_eV": 0.12}, "other_relaxed_structures": [{"binding": "Its C is bonded to 1 Ni of the surface.", "closest_bonds": ["adsorbate C (which had bonds to 3 H) to surface Ni, 2.09 Å"], "energy_from_the_same_zero_eV": -1.51}, {"binding": "Its C is bonded to 1 Al of the surface.", "closest_bonds": ["adsorbate C (which had bonds to 3 H) to surface Al, 2.02 Å"], "energy_from_the_same_zero_eV": -1.41}], "structure": {"about": "In Å, from the slab's nearest atom, with z along the outward normal.", "cell_ang": [[11.43, 0.0, 0.0], [-5.715, 8.082, 0.0], [0.0, 0.0, 23.0]], "adsorbate": ["C -1.35 0.65 1.66", "H -1.34 1.58 2.24", "H -2.23 0.10 2.03", "H -0.46 0.09 2.01"], "nearest_atoms_of_the_slab": ["Ni 0.00 0.00 0.00", "Ni -2.71 0.01 -0.01", "Al -1.35 2.11 0.08", "Al -1.35 -2.10 0.03", "Al 1.53 2.04 0.06", "Al -4.23 2.04 0.06", "Al 1.51 -2.00 0.10", "Al -4.21 -2.00 0.09", "Ni 0.09 4.07 -0.11", "Ni -2.80 4.06 -0.11", "Al -1.35 0.02 -2.01"]}}, "as_the_other_functionals_relaxed_it": {"rev-vdW-DF2": {"lattice_longer_by_percent": 0.8, "bond_from_its_C_to_Al_ang": 2.17}, "vdW-DF2": {"lattice_longer_by_percent": 2.8, "binding": "Its C is bonded to 1 Al of the surface.", "bond_from_its_C_to_Al_ang": 2.02}, "RPBE": {"lattice_longer_by_percent": 2.1, "bond_from_its_C_to_Al_ang": 2.2}}, "orbital_levels_from_the_vacuum_eV": {"about": "An empty level within 1.2 eV of the vacuum is left out.", "r²SCAN+rVV10": {"free_adsorbate": {"highest_filled": -5.86, "lowest_empty": -2.01}}}, "runs_below": "They are those on the slab with its adsorbate, and any that ran out of memory. The references' had like inputs, and are left out with their warnings. The first steps were stopped after six on purpose, which the DFT code can call a failure.", "run_times": ["relaxations with a learned potential, and not DFT (68 atoms): 19 s on one shared H100.", "search for poses with the learned potential PET-MAD-S 1.6.0 and D3 (68 atoms): 669 s on 16 vCPUs (AMD EPYC).", "r²SCAN+rVV10 first steps from several poses in the DFT code, 3 runs (68 atoms): 198 to 428 s each on 8 vCPUs (AMD EPYC).", "r²SCAN+rVV10 relaxation (68 atoms): 134 s on 8 vCPUs (AMD EPYC).", "r²SCAN+rVV10 forces at displaced structures, for vibrations, in the DFT code (68 atoms): 1,549 s on 8 vCPUs (AMD EPYC).", "r²SCAN+rVV10 single point, 3 runs (68 atoms): 227 to 1,127 s each on 8 vCPUs (AMD EPYC).", "rev-vdW-DF2 relaxation (68 atoms): 66 s on 8 vCPUs (AMD EPYC).", "rev-vdW-DF2 single point (68 atoms): 78 s on 8 vCPUs (AMD EPYC).", "vdW-DF2 relaxation (68 atoms): 248 s on 8 vCPUs (AMD EPYC).", "vdW-DF2 single point (68 atoms): 85 s on 8 vCPUs (AMD EPYC).", "RPBE relaxation (68 atoms): 71 s on 8 vCPUs (AMD EPYC).", "RPBE single point (68 atoms): 72 s on 8 vCPUs (AMD EPYC)."]}